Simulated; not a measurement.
{"formula": "Zr3Ni8Cu", "space_group": "R3m", "property": "orbital make-up of the electronic states", "method": {"name": "r²SCAN, with Löwdin's projections of the states", "program": "our DFT code", "known_error": "In our tests on 61 crystals, our DFT code and VASP agreed within 0.05 eV on a centre and 1 point on a share nine times in ten, but another choice of orbitals often changes a share by 10 to 60% of itself, and typically moves a centre by 0.1 eV, or by 0.3 for an early metal's d and 0.7 for a metal's p."}, "notes": ["Our DFT code projects the states on free atoms' orbitals, made orthogonal by Löwdin's method, and our own script averages over energy, so counts and shares are approximate.", "A shell's centre is the mean energy of the middle 80% of its filled states, over all its element's atoms, and its marks are the means around their 10% and 90% points. Its count includes its share of the bonds, so a formally empty shell has one too.", "Energies are from the Fermi level, and states are counted down to −12 eV, or −17 for Zr 4d. A shell may have gaps between its marks, so its centre is a mean and needn't be a level. Weight in a distant band can pull a mark far out, and the centre too.", "Densities of states are of both spins, and are converged to about 5%, except beside narrow peaks and in dips. Those at the Fermi level are averaged over about 0.1 eV, so beside a steep edge they take in its tail.", "The rest of the states lies in shells that aren't named, such as most elements' outer s, or in no orbital, as between the atoms. Most metals' empty p shells aren't projected on, so their neighbours' counts and shares take in part of that weight."], "values": {"filled_shells": {"Zr 4d": {"electrons_per_atom": 3.2, "centre_eV": -2.81, "lower_mark_eV": -4.9, "upper_mark_eV": -0.6}, "Ni 3d": {"electrons_per_atom": 8.8, "centre_eV": -2.21, "lower_mark_eV": -3.8, "upper_mark_eV": -0.8}, "Cu 3d": {"electrons_per_atom": 9.7, "centre_eV": -3.0, "lower_mark_eV": -4.0, "upper_mark_eV": -1.7}}, "states_at_the_fermi_level_per_eV_per_atom": 0.73, "mean_states_per_eV_per_atom_in_ranges_from_the_fermi_level": {"−1.5 to 0 eV": 1.5, "−0.3 to 0 eV": 0.7, "0 to 0.3 eV": 0.67, "0 to 1.5 eV": 0.78}, "shares_at_the_fermi_level_percent": {"Ni 3d": 57, "Zr 4d": 22, "Cu 3d": 1, "the rest": 20}, "states_at_the_fermi_level_per_eV_per_atom_of_its_element": {"Zr 4d": 0.65, "Ni 3d": 0.62, "Cu 3d": 0.079}}, "structure": {"cell": {"a": 4.792, "c": 23.673}, "sites": [["Zr", "3a", 0, 0, 0], ["Zr", "3a", 0, 0, 0.1284], ["Zr", "3a", 0, 0, 0.5195], ["Ni", "3a", 0, 0, 0.3198], ["Ni", "3a", 0, 0, 0.82], ["Ni", "9b", 0.1666, 0.8334, 0.4035], ["Ni", "9b", 0.1687, 0.8313, 0.9037], ["Cu", "3a", 0, 0, 0.6386]], "relaxed_in": "r²SCAN", "starting_structure": "a calculated one from the Alexandria database"}, "ground_state": {"method": "r²SCAN", "program": "our DFT code", "energy_above_hull_meV_per_atom": 26, "magnetic_order": "none"}, "notes_on_the_results": {"notes": ["Within 1.5 eV of the Fermi level the density of states, per eV and atom and averaged over about 0.1 eV, is highest (2.74) at −1.30 eV. Within 1.5 eV of the Fermi level it is lowest (0.52) at the upper end of that range."]}, "run_times": {"this_property": ["Our DFT code, r²SCAN single point with density of states (12 atoms, 9×9×9 k-mesh, 16×16×16 k-mesh for the density of states): 95 s on 16 vCPUs (AMD EPYC)."]}}